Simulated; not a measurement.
{"formula": "Y4Pt", "space_group": "I4/m", "property": "plasma frequency and Fermi velocity", "method": {"name": "r²SCAN", "program": "The DFT code and BoltzTraP2 26.3.1", "known_error": "In our tests on 28 metals, its plasma frequencies missed the measured ones by 13% in the median and were mostly too high, most of all in the magnets Fe and FeSn, at 1.7 and 2.6 times the measured."}, "notes": ["BoltzTraP2 interpolated the bands from 286 irreducible k-points. The sums over the Fermi surface are at 300 K, without spin–orbit coupling. The plasma frequency is Drude's, unscreened. All electrons are taken to have one mean free path λ, which isn't calculated. Correlations that make electrons heavier are left out.", "These are the figures of the magnetic order that is given, and can change much with that order.", "The remaining notes are on the crystal's structure and ground state.", "r²SCAN can give a metal moments that are too large, or that the real one lacks, and can choose the wrong order."], "values": {"plasma_frequency_eV": 2.4, "rms_fermi_velocity_1e5_m_per_s": 3.35, "resistivity_times_mean_free_path_1e-16_ohm_m2": 30.5, "lowest_plasma_frequency_eV": 1.76, "highest_plasma_frequency_eV": 3.32, "resistivity_times_mean_free_path_along_best_axis_1e-16_ohm_m2": 17.7, "resistivity_times_mean_free_path_along_worst_axis_1e-16_ohm_m2": 47.7}, "structure": {"cell": {"a": 8.889, "c": 3.615}, "sites": [["Y", "8h", 0.242, 0.4274, 0], ["Pt", "2a", 0, 0, 0]], "relaxed_in": "r²SCAN", "starting_structure": "a calculated one from the Alexandria database"}, "ground_state": {"method": "r²SCAN", "program": "dft", "energy_above_hull_meV_per_atom": 75, "magnetic_order": "antiferromagnetic"}, "notes_on_the_results": {"notes": ["The plasma frequency is 1.76 eV in the ab plane and 3.32 along c, with a root mean square of 2.40. On their own k-mesh, these sums have 0.56 states per eV and atom at the Fermi level.", "The resistivity times λ is 47.7 × 10⁻¹⁶ Ω m² in the ab plane and 17.7 along c, with a harmonic mean of 30.5."]}, "run_times": {"this_property": ["r²SCAN single point with band energies, 5 runs (10 atoms, 324 k-points, spin-polarised): from 20 s (bands at 44 k-points) to 40 s (bands at 286 k-points) on 16 vCPUs, summing to 2.6 min.", "BoltzTraP2, band interpolation and Boltzmann transport, 3 runs (10 atoms, 16 bands): from 3 s (44 irreducible k-points) to 5 s (286 irreducible k-points) on 4 vCPUs (AMD EPYC), summing to 11 s.", "Together these used 43 vCPU-minutes."]}}